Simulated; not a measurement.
{"formula": "CsNpWO6", "space_group": "Imma", "property": "magnetic ground state among collinear orders", "method": {"name": "r²SCAN+U (U = 1 eV on Np and 3 eV on W)", "program": "dft", "known_error": "Our tests don't give its error for the magnetic order of a compound of Np or Pu, and it can choose the wrong order, or give one to a crystal that really has none."}, "notes": ["The moments are spins alone, and a site's is that within a sphere whose radius is about 0.4 of its atom's shortest bond.", "The values with spin–orbit coupling rest on a further run, with no atom moved and the spins started along c. All the others leave it out. A small change in an actinide's spin doesn't show that the coupling matters little.", "The moments on neptunium are the spins alone, without the orbital moment, which opposes the spin and is usually as large or larger. The real moments on neptunium, and their order, may be quite different, or they may vanish.", "With spin–orbit coupling a gap in r²SCAN+U is usually too narrow, so it needn't be nearer the real one than the gap without."], "caution": "Some of these results are doubtful; see the notes after them.", "structure": {"cell": {"a": 7.411, "b": 7.822, "c": 10.844}, "sites": [["Cs", "4e", 0, 0.25, 0.6145], ["Np", "4a", 0, 0, 0], ["W", "4c", 0.25, 0.25, 0.25], ["O", "4e", 0, 0.25, 0.2968], ["O", "4e", 0, 0.25, 0.9284], ["O", "16j", 0.2027, 0.0771, 0.1303]], "relaxed_in": "r²SCAN+U (U = 1 eV on Np and 3 eV on W)", "starting_structure": "a calculated one from the Alexandria database"}, "values": {"magnetic_order": "antiferromagnetic", "kind_of_order_is_decided_in_this_method": true, "net_moment_μB_per_formula_unit": 0.0, "site_moments_μB": {"Np": [1.82, -1.82]}, "with_spin_orbit": {"sizes_of_spin_moments_μB": {"Np": 1.68}}, "without_it_on_the_same_k_points": {"sizes_of_spin_moments_μB": {"Np": 1.82}}, "list_of_orders": [{"order": "the ground state's order (spins opposed in all of the Np–Np pairs at 3.91 Å, none at 6.57 Å and none at 7.41 Å)", "energy_meV_per_magnetic_atom": -0.7}, {"order": "parallel spins", "energy_meV_per_magnetic_atom": 0}, {"order": "spins opposed in all of the Np–Np pairs at 3.91 Å, half at 6.57 Å and all at 7.41 Å", "energy_meV_per_magnetic_atom": 0.5}, {"order": "spins opposed in half of the Np–Np pairs at 3.91 Å, half at 6.57 Å and none at 7.41 Å", "energy_meV_per_magnetic_atom": 0.6}]}, "ground_state": {"method": "r²SCAN+U", "program": "dft", "energy_above_hull_meV_per_atom": 42}, "notes_on_the_results": {"notes": ["By their coarse meshes of k-points, the list's energies can be several meV off.", "Spins are opposed in all of the Np–Np pairs at 3.91 Å. The spins form alternating (010) layers, 3.9 Å apart.", "This is the lowest state found from nine collinear starts. The list's distances and energies, per Np, are from rougher runs with fewer k-points, on the structure relaxed from parallel spins. With the full k-points, and relaxed only where that promised a gain, this state lies 0.7 meV per Np below parallel spins. Relaxing this order promised next to no gain, so its structure is the one to which the parallel start relaxed. The list leaves out further states, from +0.7 up.", "The electrons with a U may settle in several states, and this is the lowest that a search found in this cell.", "The ground state's band edges weren't searched for again with spin–orbit coupling, so its gap with that may be too wide."]}}